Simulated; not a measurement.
{"formula": "Cu5Sc5O13", "space_group": "P1", "property": "refractive index and optical absorption", "method": {"name": "r²SCAN by independent particles, moved to HSE06's gap, without excitons, local fields, phonons or spin–orbit coupling", "program": "dft", "known_error": "We have no test on magnets, and in our tests on 54 other crystals with direct gaps over 1.2 eV, it missed the refractive index measured below the gap by 3% on average."}, "notes": ["HSE06 can hold up moments and open a false gap in a compound of more than divalent copper that is really a metal.", "The onsets share the error of HSE06's gap. In our tests on nine magnetic oxides of copper, HSE06's gap was always wider than the measured one, by 1.4 eV on average.", "Coordinates of k are in the reciprocal axes of the conventional cell.", "The remaining notes are on the crystal's structure and ground state.", "r²SCAN can choose the wrong magnetic order, or give one to a crystal that really has none."], "caution": "Some of these results are doubtful; see the notes after them.", "values": {"refractive_index_at_long_wavelengths": 2.99, "electronic_permittivity": 8.95, "refractive_index_at_589_nm": 2.26, "refractive_index_at_589_nm_by_polarisation": {"at 35° from c": 2.09, "at 18° from a": 2.12, "nearly perpendicular to the ac plane": 2.61}, "birefringence_at_long_wavelengths": 0.701, "birefringence_at_589_nm": 0.525, "abbe_number": null, "onset_of_direct_absorption_at_1_per_μm_eV": 0.89, "onset_above_band_gap_eV": 0.08, "onset_of_direct_absorption_at_10_per_μm_eV": 0.95, "direct_absorption_at_589_nm_per_μm": 15, "efficiency_of_an_ideal_solar_cell_0.5_μm_thick_by_direct_absorption_percent": 25.2}, "structure": {"cell": {"a": 5.748, "b": 5.948, "c": 8.702, "alpha": 71.32, "beta": 70.71, "gamma": 81.2}, "sites": [["Cu", "1a", 0, 0, 0], ["Cu", "1a", 0.16, 1.0007, 0.6283], ["Cu", "1a", 0.3537, 0.0085, 0.2411], ["Cu", "1a", 0.5577, 1, 0.8449], ["Cu", "1a", 0.7501, 0.0157, 0.4428], ["Sc", "1a", 0.0619, 0.5141, 0.3305], ["Sc", "1a", 0.2613, 0.4582, 0.9442], ["Sc", "1a", 0.4607, 0.5545, 0.524], ["Sc", "1a", 0.6643, 0.5118, 0.1282], ["Sc", "1a", 0.8616, 0.4602, 0.7379], ["O", "1a", 0.1625, 0.67, 0.7115], ["O", "1a", 0.1643, 0.3328, 0.5536], ["O", "1a", 0.2903, 0.0557, 0.0381], ["O", "1a", 0.3415, 0.3321, 0.1846], ["O", "1a", 0.3866, 0.6872, 0.2847], ["O", "1a", 0.4232, 0.9568, 0.446], ["O", "1a", 0.5272, 0.3358, 0.7482], ["O", "1a", 0.5726, 0.6648, 0.8963], ["O", "1a", 0.7424, 0.3426, 0.3713], ["O", "1a", 0.813, 0.6899, 0.4996], ["O", "1a", 0.8956, 0.0486, 0.8035], ["O", "1a", 0.9147, 0.3235, 0.979], ["O", "1a", 0.9911, 0.6703, 0.0928]], "relaxed_in": "r²SCAN", "starting_structure": "a calculated one from the Materials Project"}, "ground_state": {"method": "r²SCAN", "program": "dft", "energy_above_hull_meV_per_atom": 59, "magnetic_order": "ferrimagnetic"}, "notes_on_the_results": {"notes": ["Every transition is moved up by 0.52 eV, which makes the least direct gap 0.89 eV, as in HSE06. The band gap in HSE06 is 0.81 eV, and without phonons nothing is absorbed between the two.", "The transition across r²SCAN's least direct gap, at a point near k = (0.39, −0.33, 0.02), is weak: its Kane energy 2|p|²/m is 0.15 eV, as a mean over polarisations. No transition at that point up to 3.0 eV higher has a mean Kane energy of 1 eV. But absorption is strong just above that gap, so the transition across the least direct gap doesn't describe the edge.", "The polarisations' onsets lie close together: their spread, from where one reaches 1 per μm to where all do, is 0.04 eV.", "Up to 8 eV, the mean ε₂, smoothed, has peaks of 12 at 1.1 eV and 3.8 at 1.6 eV.", "Light of 589 nm lies above the direct gap, so the index there is the real part of a complex one, which we haven't tested and which can change fast with the wavelength. The mean index doesn't rise from 656 nm to 486, where it is 2.45 and 2.19, so it has no Abbe number.", "Sunlight (AM1.5G) offers 53.9 mA/cm² above the band gap of 0.81 eV, of which a film 500 nm thick on a mirror, with no reflection at its front, absorbs 52.1 by direct transitions. With only the radiative loss of a perfect absorber with that gap, a film's efficiency would be 25.2%. That is as uncertain as the absorption near the edge.", "The shift exceeds the gap that it corrects, so the strength of the absorption near the edge is uncertain. Where that absorption is strong, the index is uncertain too, even at long wavelengths. In a magnet one shift for all transitions is crude, and those within an ion's own shell, which colour many such crystals, are missing.", "The remaining notes are on the crystal's structure and ground state.", "Without a U, the gap in r²SCAN of a compound with moments on an open d shell can be several times too narrow."]}, "run_times": {"this_property": ["HSE06 single point with band energies, 2 runs (23 atoms, 40 k-points, spin-polarised): 2.9 min (bands at 5 k-points) and 2.9 min (bands at 7 k-points) on 16 vCPUs (AMD EPYC).", "PBEsol+U single point, 2 runs (23 atoms, 12 k-points, spin-polarised): 18 to 26 s each on 4 vCPUs (AMD EPYC).", "PBEsol+U search for the lowest filling of the orbitals (23 atoms, 12 k-points, spin-polarised, light settings): 67 s on 4 vCPUs (AMD EPYC).", "HSE06 single point with band energies (23 atoms, 40 k-points, bands at 5 k-points, spin-polarised): 15 min on 16 vCPUs (AMD EPYC).", "r²SCAN single point with independent-particle optics, 2 runs (23 atoms, 432 k-points, spin-polarised): 9.2 min (1 k-point for the optics, 52 empty bands) and 29 min (87 empty bands) on 16 vCPUs (AMD EPYC).", "Together these used 16 vCPU-hours."]}}